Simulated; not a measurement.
{"formula": "BiCu3S3", "space_group": "P2_12_12_1", "property": "relaxed structure and ground state", "method": {"name": "r²SCAN+D3", "program": "dft", "in_general": "The crystal is relaxed with density functional theory in a plane-wave PAW code, using r²SCAN+D3, with spin. That is r²SCAN, a meta-GGA functional, with the D3(BJ) correction for dispersion forces. DFT starts from a learned potential's guess (PET-MAD or PET-OMat) where that lies near the starting structure, and from the starting structure too where the guess goes far. A few collinear magnetic orders are tried wherever a moment survives, and the relaxation keeps the starting symmetry unless such an order lowers it. All this is at 0 K, for perfectly ordered crystals, without zero-point energy, spin–orbit coupling or a Hubbard U. D3 adds an attraction between pairs of atoms, whose strength goes by their elements and their numbers of neighbours. It is used with Becke–Johnson damping and without its three-body term. D4 has one, but its pair terms differ too, since they depend on charges and have other fitted numbers. In the binding between layers, chains or molecules, that difference outweighed the triples in about half of 38 crystals that we compared. For some elements the pairs' strength can change abruptly with the number of neighbours, which put steps of up to 75 meV per atom in the energies of their measured crystals as we scaled the cells. Such steps turned up with Cr, Mn, Fe, Co, Ni, Ge, Mo, Tc, Ru, Pd, In, Sn, W, Re, Tl and Pb, though seldom with some of them.", "caveats": ["Spin–orbit coupling, which is left out, may narrow or close this gap. In our tests on 266 insulators with bismuth, pooled over methods from PBE and r²SCAN to hybrids and G₀W₀, it took 0.45 eV off the gap in the median, and up to 1.7."]}, "values": {"volume_Å3_per_atom": 18.45, "density_g_per_cm3": 6.37, "formation_energy_eV_per_atom": -0.279, "band_gap_eV": 0.92, "least_direct_gap_eV": 1.14, "magnetic_order": "none"}, "structure": {"cell": {"a": 6.595, "b": 7.462, "c": 10.497}, "sites": [["Bi", "4a", 0.1255, 0.179, 0.2593], ["Cu", "4a", 0.0255, 0.5502, 0.5437], ["Cu", "4a", 0.0571, 0.1887, 0.5995], ["Cu", "4a", 0.1238, 0.3664, 0.9162], ["S", "4a", 0.0949, 0.8083, 0.4262], ["S", "4a", 0.1055, 0.8205, 0.0666], ["S", "4a", 0.1205, 0.5521, 0.7477]], "relaxed_in": "r²SCAN+D3", "starting_structure": "a measured one from the Crystallography Open Database", "before_relaxation": {"space_group": "P2_12_12_1", "cell": {"a": 6.716, "b": 7.723, "c": 10.395}, "sites": [["Bi", "4a", 0.1286, 0.1972, 0.256], ["Cu", "4a", 0.0263, 0.5573, 0.5356], ["Cu", "4a", 0.0784, 0.1904, 0.6047], ["Cu", "4a", 0.1376, 0.3518, 0.9017], ["S", "4a", 0.0862, 0.8214, 0.4305], ["S", "4a", 0.0922, 0.8177, 0.0633], ["S", "4a", 0.1092, 0.5542, 0.7462]]}}, "measured": ["Measured at an unlisted temperature: a = 6.716 Å, b = 7.723 Å and c = 10.395 Å (Kocman and Nuffield, Acta Crystallographica B, 1973; COD 9007578). The relaxed volume is 4.2% smaller. In the measured cell, the relaxed fractional coordinates put every atom within 0.21 Å of its measured place."], "notes_on_the_results": {"notes": ["Relaxed BiCu₃S₃: space group P2_12_12_1, 28 atoms in the primitive cell, 18.45 Å³ per atom, 6.37 g/cm³", "Neighbours: Bi has 5 S (3 at 2.60 to 2.62 and 2 at 3.28 to 3.36 Å) and 1 Cu at 3.36 Å [3 more S at 3.68 to 3.75 Å]. Cu1 has 4 S (3 at 2.23 to 2.33 and 1 at 3.05 Å) and 3 Cu (1 at 2.59, 1 at 2.74 and 1 at 2.77 Å) [CuS₄, with angles of 87 to 127°]. Cu2 has 4 S (3 at 2.23 to 2.27 and 1 at 3.15 Å) and 2 Cu at 2.69 and 2.77 Å [CuS₃ trigonal plane; 1 more S at 3.38 Å]. Cu3 has 3 S (1 at 2.24, 1 at 2.25 and 1 at 2.27 Å) and 3 Cu (1 at 2.59, 1 at 2.69 and 1 at 2.74 Å). S1 has 4 Cu (3 at 2.24 to 2.33 and 1 at 3.05 Å) and 2 Bi at 2.61 and 3.28 Å. S2 has 3 Cu (1 at 2.24, 1 at 2.25 and 1 at 2.27 Å) and 2 Bi at 2.60 and 3.36 Å. S3 has 4 Cu (2 at 2.23, 1 at 2.25 and 1 at 3.15 Å) and 1 Bi at 2.62 Å.", "DFT ends in this structure both from the starting structure and from a learned potential's guess.", "Formation energy: −0.279 eV per atom, from rhombohedral Bi (space group R-3m), fcc Cu (space group Fm-3m) and orthorhombic S₈ (space group Fddd).", "Magnetism: no moments survive from a start with parallel spins.", "Band gap (r²SCAN+D3): 0.92 eV, indirect, from a point near k = (0, 0.24, 0) to a point near k = (0.5, 0.13, 0.5). The least direct gap is 1.14 eV, at a point near k = (0, 0.27, 0). Spin–orbit coupling, which is left out, may narrow or close this gap. In our tests on 266 insulators with bismuth, pooled over methods from PBE and r²SCAN to hybrids and G₀W₀, it took 0.45 eV off the gap in the median, and up to 1.7. Here k is in the reciprocal axes of the conventional cell."]}, "run_times": {"this_calculation": ["The learned potential PET-MAD, first guess at the structure, which DFT may not use (28 atoms): 15 s on 4 vCPUs (Intel Xeon).", "r²SCAN+D3 single point, 2 runs (28 atoms, 24 k-points, spin-polarised): 66 to 67 s each on 4 vCPUs (AMD EPYC).", "r²SCAN+D3 single point, 2 runs (28 atoms): 22 s (96 k-points) and 41 s (90 k-points) on 16 vCPUs (AMD EPYC).", "r²SCAN+D3 relaxation, 2 runs (28 atoms): 48 s (24 k-points, 6 steps) and 57 s (36 k-points, 13 steps) on 16 vCPUs (AMD EPYC).", "r²SCAN+D3 single point with band energies, 3 runs (28 atoms, 48 k-points): from 29 s (bands at 7 k-points) to 74 s (bands at 72 k-points) on 16 vCPUs (AMD EPYC), summing to 2.4 min.", "s-dftd3, D3 dispersion energies at several volumes (28 atoms): 1 s on 4 vCPUs (AMD EPYC).", "Together these used 93 vCPU-minutes."]}}